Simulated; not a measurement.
{"formula": "Ca2Ir3Al9", "space_group": "Cmcm", "property": "Mössbauer parameters", "of": {"nucleus": "193Ir"}, "method": {"name": "r²SCAN", "program": "dft", "known_error": "These runs use's own PAW data, which differ from the ground state's."}, "notes": ["Spin–orbit coupling is left out, which can move the gradients at and beside Ir. In our tests it moved some heavy elements' by next to nothing, and Bi's in Bi₂Se₃ by over half.", "Where the asymmetry is near 1, the signs and Vzz's axis say little."], "caution": "Some of these results are doubtful; see the notes after them.", "structure": {"cell": {"a": 12.945, "b": 7.586, "c": 9.606}, "sites": [["Ca", "8g", 0.161, 0.167, 0.25], ["Ir", "4a", 0, 0, 0], ["Ir", "8e", 0.3285, 0, 0], ["Al", "4c", 0, 0.8692, 0.25], ["Al", "8f", 0, 0.3345, 0.0438], ["Al", "8g", 0.1056, 0.5588, 0.25], ["Al", "16h", 0.1665, 0.1687, 0.5697]], "relaxed_in": "r²SCAN", "starting_structure": "a measured one from the Crystallography Open Database"}, "values": {"sites": {"Ir1": {"isomer_shift_mm_per_s": 0.54, "quadrupole_splitting_mm_per_s": -1.46, "Vzz_1e21_V_per_m2": -8.79, "asymmetry": 0.69, "Vzz_axis": "at 49° to its shortest bond (to Al)"}, "Ir2": {"isomer_shift_mm_per_s": 0.6, "quadrupole_splitting_mm_per_s": -0.7, "Vzz_1e21_V_per_m2": -4.1, "asymmetry": 0.83, "Vzz_axis": "at 87° to its shortest bond (to Al)"}}, "mean_isomer_shift_mm_per_s": 0.58}, "ground_state": {"method": "r²SCAN", "program": "dft", "energy_above_hull_meV_per_atom": 0, "magnetic_order": "none"}, "notes_on_the_results": {"notes": ["The parameters are for atoms at rest. Velocities are for the γ ray of 73 keV. The splitting has the sign of eQVzz, for the ground level's tabulated quadrupole moment Q of +751 mb (Stone, IAEA, INDC(NDS)-0833, 2021). A site's number counts its element's sites in the structure's order.", "At Ir1, a coarser mesh of k-points changes the quadrupole splitting by 0.08 mm/s.", "At Ir2, a coarser mesh of k-points changes the quadrupole splitting by 0.05 mm/s.", "By Löwdin's projections in the DFT code, Ir1's d orbitals hold 8.20 electrons, and dxy + dx²−y² − (dxz + dyz)/2 − dz² is +0.06, with z along the axis of Vzz; Ir2's d orbitals hold 8.20 electrons, and dxy + dx²−y² − (dxz + dyz)/2 − dz² is +0.02, with z along the axis of Vzz. These counts move charge from anions to cations, so they compare only between sites with like neighbours, and to about 0.03 electron. A positive imbalance makes Vzz more positive, but uneven p orbitals, which aren't counted, often outweigh it.", "The isomer shift is against Ir metal, from the density at the nucleus by a straight line that is fitted to the measured shifts of 7 sites. So few sites make the known error itself unsure, and five of them are complex ions, which we calculated in salts of our own choice."]}, "run_times": {"this_property": ["r²SCAN single point with electric field gradients (28 atoms, 240 k-points): 2.4 min on 4 vCPUs (Intel Xeon).", "r²SCAN single point with electric field gradients on a coarser k-mesh as a check (28 atoms, 144 k-points): 90 s on 4 vCPUs (Intel Xeon).", "r²SCAN single point (28 atoms, 192 k-points): 25 s on 16 vCPUs (AMD EPYC).", "Together these used 22 vCPU-minutes."]}}